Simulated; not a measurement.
{"formula": "Tb3Ir4Ge13", "space_group": "Pm-3n", "property": "relaxed structure and formation energy", "method": {"name": "r²SCAN", "program": "our DFT code", "known_error": "On compounds of trivalent lanthanides with 4f in the core in our tests, it missed measured volumes by 1.5% and five formation enthalpies by 0.1 eV per atom on average. Its competing phases and elements may have used any of our builds. Put on one zero, their energies agreed within 0.13 meV per atom in nine of ten, but about one magnetic run in fifty ended in another state."}, "notes": ["A learned potential took the relaxation's first steps, and DFT finished it. No distortion of lower symmetry was looked for, except any that an order of spins or orbitals brings, so the crystal may be unstable against one.", "The values with spin–orbit coupling rest on a further run, with no atom moved. All the others leave it out. The coupling's change in the states at the Fermi level is from a coarse mesh of k-points, which in our tests left it up to 0.06 per eV per atom off.", "The hull is built from a list of measured and predicted phases of these elements, in the same method. Most of those were relaxed by a learned potential and then loosely by DFT, which in a few left the potential's cell as it was.", "The states at the Fermi level are averaged over about 0.1 eV.", "A label such as Ge1 counts that element's sites, in the structure's order.", "The formation energy is relative to hcp Tb (taken without spin, though weak 5d moments would lower that metal by about 20 meV per atom in r²SCAN with 4f frozen), fcc Ir and diamond Ge.", "Our list of phases has no other structure of this formula, so none was compared.", "Tb is calculated as trivalent, with its 4f electrons held in the core, so their moment and levels are left out. Its PAW file is pslibrary's, regenerated with an added f projector that was set by agreement with VASP.", "Holding 4f in the core leaves false steps in formation energy from one lanthanide to the next. The energy above the hull mostly cancels these steps. A frozen 4f shell overstates the lanthanides' contraction.", "Its values with spin–orbit coupling are our DFT code's without it, plus the changes that VASP finds in r²SCAN, since our DFT code can't add it with our PAW files that hold 4f electrons in the core."], "structure": {"cell": {"a": 8.989}, "sites": [["Tb", "6c", 0.25, 0, 0.5], ["Ir", "8e", 0.25, 0.25, 0.25], ["Ge", "2a", 0, 0, 0], ["Ge", "24k", 0, 0.1445, 0.3057]], "relaxed_in": "r²SCAN", "before_relaxation": {"source": "a calculated one from the Materials Project", "space_group": "Pm-3n", "cell": {"a": 9.056}, "sites": [["Tb", "6c", 0.25, 0, 0.5], ["Ir", "8e", 0.25, 0.25, 0.25], ["Ge", "2a", 0, 0, 0], ["Ge", "24k", 0, 0.1461, 0.3086]]}}, "values": {"formation_energy_eV_per_atom": -0.519, "energy_above_hull_meV_per_atom": 59, "band_gap_eV": 0.0, "states_at_fermi_level_per_eV_per_atom": 0.34, "unenhanced_sommerfeld_coefficient_mJ_per_K2_per_mol_of_atoms": 0.8, "density_g_per_cm3": 10.01, "volume_Å3_per_atom": 18.16, "magnetic_order_without_4f_moments": "none", "formation_energy_with_spin_orbit_eV_per_atom": -0.512, "band_gap_with_spin_orbit_eV": 0.0, "states_at_fermi_level_with_spin_orbit_per_eV_per_atom": 0.33, "dimensions_of_bonding": 3, "is_polar": false, "nearest_neighbours_Å": {"Ir–Ge": 2.49, "Ge–Ge": 2.6, "Tb–Ge": 3.13}, "neighbours": {"Tb": "12 Ge (8 at 3.13 and 4 at 3.23 Å) and 4 Ir at 3.18 Å", "Ir": "6 Ge at 2.49 Å and 3 Tb at 3.18 Å", "Ge1": "12 Ge at 3.04 Å [distorted icosahedron]", "Ge2": "2 Ir at 2.49 Å, 4 Ge (1 at 2.60, 1 at 3.04 and 2 at 3.11 Å) and 3 Tb (2 at 3.13 and 1 at 3.23 Å)"}, "lowest_mixture_of_other_formulas": [{"formula": "TbIrGe2", "space_group": "Immm", "share_of_atoms": 0.5, "formation_energy_eV_per_atom": -0.889, "structure_is_from": "the Materials Project"}, {"formula": "TbIr3Ge7", "space_group": "R-3c", "share_of_atoms": 0.275, "formation_energy_eV_per_atom": -0.486, "structure_is_from": "Alexandria"}, {"formula": "Ge", "share_of_atoms": 0.225}], "energy_above_that_mixture_meV_per_atom": 59}, "notes_on_the_results": {"notes": ["The relaxed crystal is itself among the listed phases, one from the Materials Project, and the Materials Project or the COD lists a sample in its space group.", "No lower state came from starting with parallel spins."]}, "run_times": {"relaxation_and_ground_state": ["The learned potential PET-OMat, first guess at the structure, which DFT may not use (40 atoms): 9 s on 4 vCPUs (AMD EPYC).", "Our DFT code, r²SCAN single point, 3 runs (40 atoms, spin-polarised): from 8 s (54 k-points, light settings) to 17 s (3×3×3 k-mesh) on 16 vCPUs, summing to 40 s.", "Our DFT code, r²SCAN single point (40 atoms, 54 k-points, light settings): 49 s on 4 vCPUs (Intel Xeon).", "Our DFT code, r²SCAN relaxation, 2 runs (40 atoms): 12 s (54 k-points, 5 steps) and 31 s (128 k-points, 3 steps) on 16 vCPUs.", "Our DFT code, r²SCAN single point with band energies (40 atoms, 54 k-points, bands at 36 k-points): 51 s on 16 vCPUs (Intel Xeon)."]}}